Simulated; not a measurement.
{"formula": "Li6U2ZrN6", "space_group": "P-31m", "property": "magnetic ground state among collinear orders", "method": {"name": "r²SCAN", "program": "dft", "known_error": "On compounds of Ce, Yb and the actinides in our tests, it told rightly whether a magnet has a net moment or is an antiferromagnet in 29 of 41, and gave moments to 30 of 43 that have no magnetic order. Its competing phases and elements may have used any of our builds. Put on one zero, their energies agreed within 0.13 meV per atom in nine of ten, but about one magnetic run in fifty ended in another state."}, "notes": ["The moments are spins alone, and a site's is that within a sphere whose radius is about 0.4 of its atom's shortest bond.", "The values with spin–orbit coupling rest on a further run, with no atom moved and the spins started along c. All the others leave it out. A small change in an actinide's spin doesn't show that the coupling matters little.", "A partly filled 5f shell has several states in r²SCAN, and a calculation can end in one that is up to 0.1 eV per atom above the lowest, with another gap and another ranking of the magnetic orders. In our tests, r²SCAN's volumes for metals with moments on uranium ran from 4% too small to 7% too large. In our tests against measurement, r²SCAN bound U₂N₃ too strongly, by 0.12 to 0.15 eV per atom, though it had UN's formation energy right.", "The moments on uranium are the spins alone, without the orbital moment, which opposes the spin and is usually as large or larger. The real moments on uranium, and their order, may be quite different, and in many such metals they vanish.", "DFT can miss strong correlation in the 5f bands of uranium, so the real states at the Fermi level may be quite different.", "r²SCAN can give a metal moments that are too large, or that the real one lacks, and can choose the wrong order."], "caution": "Some of these results are doubtful; see the notes after them.", "structure": {"cell": {"a": 5.955, "c": 5.457}, "sites": [["Li", "6k", 0.327, 0, 0.3917], ["U", "2c", "1/3", "2/3", 0], ["Zr", "1a", 0, 0, 0], ["N", "6k", 0.3267, 0, 0.7748]], "relaxed_in": "r²SCAN", "starting_structure": "a calculated one, made by putting other elements into a structure from the Materials Project or the Crystallography Open Database and relaxing it with the learned potential PET-OMat"}, "values": {"magnetic_order": "antiferromagnetic", "kind_of_order_is_decided_in_this_method": true, "net_moment_μB_per_formula_unit": 0.0, "site_moments_μB": {"U": [1.52, -1.52], "Zr": [0.09, -0.09], "N": [0.06, -0.06]}, "with_spin_orbit": {"sizes_of_spin_moments_μB": {"U": 1.38}}, "without_it_on_the_same_k_points": {"sizes_of_spin_moments_μB": {"U": 1.53}}, "list_of_orders": [{"order": "the ground state's order (spins opposed in none of the U–U pairs at 3.44 Å and all at 5.46 Å)", "energy_meV_per_magnetic_atom": -5.9}, {"order": "parallel spins", "energy_meV_per_magnetic_atom": 0}, {"order": "spins opposed in 2/3 of the U–U pairs at 3.44 Å and all at 5.46 Å", "energy_meV_per_magnetic_atom": 9.0}, {"order": "spins opposed in 2/3 of the U–U pairs at 3.44 Å and half at 5.46 Å", "energy_meV_per_magnetic_atom": 10.1}, {"order": "spins opposed in all of the U–U pairs at 3.44 Å and none at 5.46 Å", "energy_meV_per_magnetic_atom": 132}]}, "ground_state": {"method": "r²SCAN", "program": "dft", "energy_above_hull_meV_per_atom": 33}, "notes_on_the_results": {"notes": ["By their coarse meshes of k-points, the list's energies can be several meV off.", "Spins are parallel out to 3.44 Å, and opposed in all of the U–U pairs at 5.46 Å and in none at 5.95 Å. The spins form alternating (001) layers, 5.5 Å apart.", "This is the lowest state found from 14 collinear starts. The list's distances and energies, per U, are from rougher runs with fewer k-points, on the structure relaxed from parallel spins. With the full k-points, and relaxed only where that promised a gain, this state lies 5.8 meV per U below parallel spins. Relaxing this order promised next to no gain, so its structure is the one to which the parallel start relaxed. The list leaves out further states, from +10.9 up."]}}